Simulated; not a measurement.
{"formula": "Sn3SeS2", "space_group": "C2/c", "property": "Mössbauer parameters", "of": {"nucleus": "119Sn"}, "method": {"name": "r²SCAN+rVV10", "program": "dft", "known_error": "These runs use's own PAW data, which differ from the ground state's."}, "notes": ["The parameters are for atoms at rest. Velocities are for the γ ray of 23.87 keV. The splitting has the sign of eQVzz, for the excited level's tabulated quadrupole moment Q of −132 mb (Stone, IAEA, INDC(NDS)-0833, 2021). A site's number counts its element's sites in the structure's order.", "The isomer shift is against CaSnO₃ or SnO₂, from the density at the nucleus by a straight line that is fitted to the measured shifts of 27 sites. How well it ranks similar crystals hasn't been tested.", "Spin–orbit coupling is left out, which can move the gradients at and beside Sn. In our tests it moved some heavy elements' by next to nothing, and Bi's in Bi₂Se₃ by over half.", "The remaining notes are on the crystal's structure and ground state.", "The ground state's two gaps alone don't show whether spin–orbit coupling has inverted the bands."], "caution": "The crystal's structure or ground state is in some doubt; see the notes after the results.", "structure": {"cell": {"a": 7.134, "b": 12.463, "c": 7.166, "beta": 109.67}, "sites": [["Sn", "4c", 0.25, 0.25, 0], ["Sn", "8f", 0.2418, 0.0867, 0.5052], ["Se", "4e", 0, 0.5796, 0.25], ["S", "4e", 0, 0.2571, 0.25], ["S", "4e", 0, 0.9134, 0.25]], "relaxed_in": "r²SCAN+rVV10", "starting_structure": "a calculated one from the Alexandria database"}, "values": {"sites": {"Sn1": {"isomer_shift_mm_per_s": 3.77, "quadrupole_splitting_mm_per_s": 0.31, "Vzz_1e21_V_per_m2": -3.54, "asymmetry": 0.64, "Vzz_axis": "towards a neighbouring Se"}, "Sn2": {"isomer_shift_mm_per_s": 3.75, "quadrupole_splitting_mm_per_s": -0.14, "Vzz_1e21_V_per_m2": 1.68, "asymmetry": 0.48, "Vzz_axis": "towards a neighbouring S"}}, "mean_isomer_shift_mm_per_s": 3.76}, "ground_state": {"method": "r²SCAN+rVV10", "program": "dft", "energy_above_hull_meV_per_atom": 80, "magnetic_order": "none"}, "notes_on_the_results": {"notes": ["By Löwdin's projections in the DFT code, Sn1's valence shell holds 1.88 s and 1.69 p electrons, of which the p orbital along the axis of Vzz holds 0.59 electrons, and the two across it 0.55 each on average; Sn2's valence shell holds 1.88 s and 1.70 p electrons, of which the p orbital along the axis of Vzz holds 0.55 electrons, and the two across it 0.57 each on average. These counts move charge from anions to cations, so they compare only between sites with like neighbours, and to about 0.03 electron. In our tests an imbalance of under 0.2 electron followed the gradient poorly. In a few test crystals an s electron was worth about +3.6 mm/s of shift, and a p electron −0.4.", "The remaining notes are on the crystal's structure and ground state.", "The ground state's bands, in r²SCAN+rVV10, touch or overlap only slightly, and that functional can close a real gap."]}, "run_times": {"this_property": ["r²SCAN+rVV10 single point with electric field gradients (12 atoms, 9×9×9 k-mesh): 1.9 min on 4 vCPUs (Intel Xeon).", "r²SCAN+rVV10 single point with electric field gradients on a coarser k-mesh as a check (12 atoms, 288 k-points): 40 s on 4 vCPUs (Intel Xeon).", "r²SCAN+rVV10 single point (12 atoms, 135 k-points): 11 s on 16 vCPUs (AMD EPYC).", "Together these used 13 vCPU-minutes."]}}